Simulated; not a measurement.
{"formula": "Sc8Ru2In", "space_group": "Imm2", "property": "optical response and colour of a metal", "method": {"name": "r²SCAN", "program": "dft", "known_error": "In our tests on 21 metals, its reflectance near 633 nm missed the measured one by 4 percentage points in the median, but by 19 to 28 in copper, TiN and AuAl₂, and in an earlier test by 38 in VN."}, "notes": ["The spectrum is that of independent particles, without local fields or spin–orbit coupling. The free electrons' damping isn't calculated, but taken as 0.1 eV. The transitions between bands are smeared by 0.1 eV, and their lifetimes, which would smooth peaks and dips, are left out.", "A reflectance is a flat surface's at normal incidence, and the colour is that of its mirror reflection in daylight. They and ε are means over polarisations. The film is free-standing and has that mean ε, and the sunlight is AM1.5G. The sphere is far smaller than the wavelength, and a value for a range is a mean over photon energy.", "The lowest plasmon is taken as the first energy at which ε₁ rises through zero with an ε₂ under 2, or under 5 if that zero is sharp. The strongest peak of energy loss can lie far higher. Over 8 eV ε₁ often grazes zero, so the plasmon can be many eV wide, and another zero could have counted. Its energy hasn't been tested against measurement."], "values": {"unscreened_plasma_energy_of_free_electrons_eV": 1.74, "least_unscreened_plasma_energy_over_polarisations_eV": 1.19, "polarisation_of_plasmon_and_onset": "along c", "lowest_plasmon_eV": 12.99, "interband_onset_eV": null, "reflectance_percent": {"450 nm": 50, "550 nm": 51, "633 nm": 52, "650 nm": 52}, "permittivity_at_633_nm": {"ε1": 5.3, "ε2": 22}, "interband_ε2": {"0.5 eV": 45, "0.75 eV": 34, "1 eV": 26, "1.25 eV": 23, "1.5 eV": 23, "2 eV": 22, "3 eV": 16, "5 eV": 6.6}, "colour_CIELAB": {"L*": 77, "a*": 0, "b*": 1, "C*": 1}, "sunlight_absorbed_by_an_opaque_piece_percent": 48, "daylight_through_a_10_nm_film_percent": 22, "width_of_hyperbolic_range_eV": 0.0, "absorption_of_a_small_sphere_in_water_um2_per_um3": {"400 to 700 nm": 13, "700 to 1350 nm": 4.8}, "mean_interband_ε2_from_800_to_2500_nm": 29}, "structure": {"cell": {"a": 4.934, "b": 14.73, "c": 6.462}, "sites": [["Sc", "2a", 0, 0, 0], ["Sc", "2b", 0, 0.5, 0.239], ["Sc", "4d", 0, 0.172, 0.651], ["Sc", "4d", 0, 0.2088, 0.1146], ["Sc", "4d", 0, 0.3867, 0.7888], ["Ru", "4d", 0, 0.3297, 0.4158], ["In", "2a", 0, 0, 0.4406]], "relaxed_in": "r²SCAN", "starting_structure": "a calculated one from the Alexandria database"}, "ground_state": {"method": "r²SCAN", "program": "dft", "energy_above_hull_meV_per_atom": 49, "magnetic_order": "none"}, "notes_on_the_results": {"notes": ["The free electrons' plasma energy is 1.74 eV (1.9 along a, 1.2 along b and 2.0 along c). The plasmon is given for light polarised along c, where the crystal conducts best. That polarisation's ε₁ first rises through zero at 0.45 eV, but with an ε₂ of 45 that is too damped to count as a plasmon. The lowest zero that is sharp, or has little loss, is the plasmon at 12.99 eV.", "For light polarised along c, the ε₂ of the transitions between bands is already over 1 at 0.3 eV, the lowest energy that is looked at, so no onset is given. A clear window, in which it stays under 1 just above the plasmon, is looked for only where the plasmon lies under 5 eV.", "At 633 nm, depending on the polarisation, it reflects 50% along a, 54% along b and 51% along c, a contrast of 4 points.", "The absorption of a small sphere of it in water has no strong, clear peak between 0.5 and 5 eV, but rises to 81 μm² per μm³ by 5 eV. The sphere's plasmon needs ε₁ near −3.5 and a small ε₂.", "From 2.26 eV to 3.13 eV, ε₁ is negative for one polarisation and positive for another, and that is the widest of several such stretches. But to count as hyperbolic it has to be larger in size than ε₂ in both, and no such range is 0.05 eV wide. Within that stretch it comes nearest at 2.60 eV, where ε is 2.4 + 17i along a, −1.3 + 17i along b and 4.2 + 18i along c."]}, "run_times": {"this_property": ["r²SCAN single point with independent-particle optics (11 atoms, 243 k-points, 185 bands, k·p interpolation between the k-points): 2.8 min on 4 vCPUs (AMD EPYC)."]}}